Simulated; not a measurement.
{"formula": "Sc2CuAuC", "space_group": "P4/mmm", "property": "relaxed structure and formation energy", "method": {"name": "r²SCAN", "program": "our DFT code", "known_error": "On alloys and other crystals with few anions or none in our tests, it missed measured formation enthalpies by 0.05 eV per atom and volumes by 1.5% on average. Its competing phases and elements may have used any of our builds. Put on one zero, their energies agreed within 0.13 meV per atom in nine of ten, but about one magnetic run in fifty ended in another state."}, "notes": ["A learned potential took the relaxation's first steps, and DFT finished it. No distortion of lower symmetry was looked for, except any that an order of spins or orbitals brings, so the crystal may be unstable against one.", "The values with spin–orbit coupling rest on a further run, with no atom moved. All the others leave it out. In our tests on six compounds, our DFT code and VASP differed by 0.01 eV per atom on average in the coupling's effect on the formation energy.", "The hull is built from a list of measured and predicted phases of these elements, in the same method. Most of those were relaxed by a learned potential and then loosely by DFT, which in a few left the potential's cell as it was.", "In our tests the cohesive energies of 22 transition metals missed by 0.4 eV per atom on average, and a compound carries its elements' errors in proportion.", "The states at the Fermi level are averaged over about 0.1 eV.", "Our list of phases has no other structure of this formula, so none was compared."], "structure": {"cell": {"a": 4.531, "c": 3.819}, "sites": [["Sc", "2e", 0, 0.5, 0.5], ["Cu", "1a", 0, 0, 0], ["Au", "1c", 0.5, 0.5, 0], ["C", "1b", 0, 0, 0.5]], "relaxed_in": "r²SCAN", "before_relaxation": {"source": "a calculated one from the Alexandria database", "space_group": "P4/mmm", "cell": {"a": 4.551, "c": 3.854}, "sites": [["Sc", "2e", 0, 0.5, 0.5], ["Cu", "1a", 0, 0, 0], ["Au", "1c", 0.5, 0.5, 0], ["C", "1b", 0, 0, 0.5]]}}, "values": {"formation_energy_eV_per_atom": -0.519, "energy_above_hull_meV_per_atom": 82, "cohesive_energy_eV_per_atom": 5.12, "band_gap_eV": 0.0, "states_at_fermi_level_per_eV_per_atom": 0.51, "unenhanced_sommerfeld_coefficient_mJ_per_K2_per_mol_of_atoms": 1.21, "density_g_per_cm3": 7.68, "volume_Å3_per_atom": 15.68, "magnetic_order": "none", "formation_energy_with_spin_orbit_eV_per_atom": -0.533, "band_gap_with_spin_orbit_eV": 0.0, "states_at_fermi_level_with_spin_orbit_per_eV_per_atom": 0.51, "dimensions_of_bonding": 3, "is_polar": false, "nearest_neighbours_Å": {"Cu–C": 1.91, "Sc–C": 2.27, "Sc–Au": 2.96}, "neighbours": {"Sc": "2 C at 2.27 Å (180° apart), 4 Cu at 2.96 Å, 4 Au at 2.96 Å and 4 Sc at 3.20 Å", "Cu": "2 C at 1.91 Å (180° apart), 8 Sc at 2.96 Å and 4 Au at 3.20 Å", "Au": "8 Sc at 2.96 Å and 4 Cu at 3.20 Å [cuboctahedron]", "C": "2 Cu at 1.91 Å (180° apart) and 4 Sc at 2.27 Å [CCu₂Sc₄ octahedron]"}, "shortest_distances_of_other_pairs_Å": {"Cu–Cu": 3.82, "Au–Au": 3.82}, "lowest_mixture_of_other_formulas": [{"formula": "Sc4C3", "space_group": "I-43d", "share_of_atoms": 0.45, "formation_energy_eV_per_atom": -0.641, "structure_is_from": "the Materials Project"}, {"formula": "ScCu4Au", "space_group": "F-43m", "share_of_atoms": 0.3, "formation_energy_eV_per_atom": -0.328, "structure_is_from": "OQMD"}, {"formula": "ScAu2", "space_group": "I4/mmm", "share_of_atoms": 0.214, "formation_energy_eV_per_atom": -0.874, "structure_is_from": "the Materials Project"}, {"formula": "Sc3AuC", "space_group": "Pnma", "share_of_atoms": 0.036, "formation_energy_eV_per_atom": -0.76, "structure_is_from": "OQMD"}], "energy_above_that_mixture_meV_per_atom": 82}, "notes_on_the_results": {"notes": ["The formation energy is relative to hcp Sc (ferromagnetic in r²SCAN, unlike the real metal; the moments lower that metal by about 40 meV per Sc atom), fcc Cu, fcc Au and graphite.", "No lower state came from starting with parallel or opposed spins."]}, "run_times": {"relaxation_and_ground_state": ["The learned potential PET-MAD, first guess at the structure, which DFT may not use (5 atoms): 15 s on 4 vCPUs (Intel Xeon).", "Our DFT code, r²SCAN single point, 11 runs: from 6 s (5 atoms, 384 k-points, light settings) to 20 s (10 atoms, 192 k-points, spin-polarised, light settings) on 4 vCPUs, summing to 2.0 min.", "Our DFT code, r²SCAN relaxation, 2 runs (5 atoms, 4 steps): 17 s (448 k-points) and 24 s (1,134 k-points) on 4 vCPUs (Intel Xeon).", "Our DFT code, r²SCAN single point with band energies (5 atoms, 504 k-points, bands at 237 k-points): 11 s on 4 vCPUs (AMD EPYC).", "Our DFT code, r²SCAN single point with density of states (5 atoms, 250 k-points, 2,000-point k-mesh for the density of states): 12 s on 4 vCPUs (Intel Xeon).", "Our DFT code, r²SCAN+SOC single point with density of states (5 atoms, 250 k-points, 2,000-point k-mesh for the density of states): 30 s on 16 vCPUs (Intel Xeon).", "Together these used 21 vCPU-minutes."]}}